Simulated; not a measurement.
{"formula": "Al2O3", "space_group": "Pbcn", "property": "surface energy and band edges", "of": {"face": "(1 0 1)", "termination": "O, with Al at 0.11 Å beneath it as cut"}, "method": {"name": "r²SCAN on a slab, with HSE06 for the band edges that are marked so", "program": "dft", "known_error": "In our tests on ten faces, ionisation energies were on average 0.4 eV off in HSE06 and 0.8 in r²SCAN, and up to 1.1 and 1.7 too low (MgO), and seven faces' affinities 0.3 and 0.4 eV off on average, and up to 0.9 and 1.2; the surface energy is untested."}, "notes": ["The band edges are the crystal's own, and leave out the face's states in the gap.", "The cut breaks 29.1 Al–O (1.85 to 2.01 Å) bonds per nm², for the two new faces together.", "The slab is bare and stoichiometric. A learned potential (PET-OMat) chose its cut and starting positions, from which r²SCAN relaxed it, with its middle held. A reconstruction may have been missed.", "The remaining notes are on the crystal's structure and ground state.", "The gap in r²SCAN is typically 20 to 30% too narrow, by our tests."], "caution": "Some of these results are doubtful; see the notes after them.", "structure": {"cell": {"a": 7.018, "b": 4.798, "c": 4.939}, "sites": [["Al", "8d", 0.1093, 0.2479, 0.031], ["O", "4c", 0, 0.9501, 0.25], ["O", "8d", 0.1541, 0.393, 0.3981]], "relaxed_in": "r²SCAN", "starting_structure": "a calculated one from the Materials Project", "slab": {"atoms": 100, "thickness_A": 20.2, "surface_cell": {"a": 4.8, "b": 8.58, "gamma": 90.0}}}, "values": {"surface_energy_J_per_m2": 1.97, "ionisation_energy_eV": 7.72, "electron_affinity_eV": 1.15, "ionisation_energy_hse06_eV": 8.48, "electron_affinity_hse06_eV": 0.98, "gap_at_face_eV": 5.35, "filled_surface_states_above_valence_top_eV": 0.51, "empty_surface_states_below_conduction_bottom_eV": 0.71, "tensile_surface_stress_averaged_over_directions_N_per_m": -3.2, "outer_atoms_move_out_from_slab_middle_A": {"O": -0.37}}, "measured": ["Measured on Al2O3 (amorphous): electron affinity 3 eV.", "Measured on Al2O3 (phase not stated): electron affinity 1.92 eV.", "Measured on Al2O3 (phase not stated): mean surface energy 0.9 J/m².", "Measured on Al2O3 (phase not stated): mean surface energy 0.905 J/m² (face)."], "ground_state": {"method": "r²SCAN", "program": "dft", "energy_above_hull_meV_per_atom": 101, "magnetic_order": "none"}, "notes_on_the_results": {"notes": ["Relaxing forms new Al–O bonds of 1.89 Å in place of severed ones.", "The surface energy isn't converged with thickness: a thinner slab gives 2.14 J/m².", "The gap at the face isn't converged with thickness: a thinner slab's is at most 5.03 eV.", "The gap is wider than any in our tests, so the band edges may be off by more than in those.", "The surface stress isn't converged with thickness: a thinner slab gives -2.4 N/m.", "The remaining notes are on the crystal's structure and ground state.", "The crystal lies 101 meV per atom above another structure of this formula, a measured one (COD 2300448) in space group R-3c."]}, "run_times": {"this_property": ["The learned potential PET-OMat, first guess at the structure, which DFT may not use (20 atoms): 16 s on 4 vCPUs (Intel Xeon).", "The learned potential PET-OMat, screening and relaxations of candidate slabs, 3 runs (at most 128 atoms): from 2.7 min (1 face) to 11 min (12 faces) on 16 vCPUs (AMD EPYC), summing to 17 min.", "r²SCAN relaxation in a fixed cell, 6 runs (cell with vacuum): from 13 s (40 atoms, 16 k-points, 4 steps) to 2.2 min (200 atoms, 6 k-points, 7 steps) on 16 vCPUs (AMD EPYC), summing to 5.3 min.", "r²SCAN single point, 5 runs: from 8 s (20 atoms, 100 k-points) to 27 s (40 atoms, 9 k-points, cell with vacuum) on 4 vCPUs, summing to 78 s.", "r²SCAN single point, 7 runs (cell with vacuum): from 10 s (60 atoms, 6 k-points) to 96 s (200 atoms, 9 k-points) on 16 vCPUs (AMD EPYC), summing to 4.3 min.", "r²SCAN single point with band energies, 3 runs (cell with vacuum): from 53 s (60 atoms, 25 k-points, bands at 28 k-points) to 5.7 min (200 atoms, 9 k-points, bands at 14 k-points) on 16 vCPUs (AMD EPYC), summing to 8.0 min.", "r²SCAN single point with band energies, 2 runs (20 atoms, bands at 1 k-point): 8 s (54 k-points) and 9 s (32 k-points) on 4 vCPUs (AMD EPYC).", "HSE06 single point (20 atoms, 32 k-points): 7 s on 16 vCPUs (AMD EPYC).", "HSE06 single point, 3 runs (cell with vacuum): from 56 s (40 atoms, 9 k-points) to 57 min (120 atoms, 4 k-points) on 16 vCPUs (AMD EPYC), summing to 64 min.", "Together these used 26 vCPU-hours.", "These runs were for 3 cuts of its faces together."]}}